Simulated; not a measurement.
{"formula": "La2CuGe3", "space_group": "Pmm2", "property": "relaxed structure and formation energy", "method": {"name": "r²SCAN", "program": "dft", "known_error": "On alloys and other crystals with few anions or none in our tests, it missed measured formation enthalpies by 0.05 eV per atom and volumes by 1.5% on average. Its competing phases and elements may have used any of our builds. Put on one zero, their energies agreed within 0.13 meV per atom in nine of ten, but about one magnetic run in fifty ended in another state."}, "notes": ["A learned potential took the relaxation's first steps, and DFT finished it. No distortion of lower symmetry was looked for, except any that an order of spins or orbitals brings, so the crystal may be unstable against one.", "The hull is built from a list of measured and predicted phases of these elements, in the same method. Most of those were relaxed by a learned potential and then loosely by DFT, which in a few left the potential's cell as it was.", "In our tests the cohesive energies of 22 transition metals missed by 0.4 eV per atom on average, and a compound carries its elements' errors in proportion.", "The states at the Fermi level are averaged over about 0.1 eV.", "A label such as La1 counts that element's sites, in the structure's order.", "The formation energy is relative to double hcp La, fcc Cu and diamond Ge."], "caution": "Some of these results are doubtful; see the notes after them.", "structure": {"cell": {"a": 4.274, "b": 4.405, "c": 7.23}, "sites": [["La", "1a", 0, 0, 0], ["La", "1c", 0.5, 0, 0.4924], ["Cu", "1b", 0, 0.5, 0.6711], ["Ge", "1b", 0, 0.5, 0.3427], ["Ge", "1d", 0.5, 0.5, 0.1589], ["Ge", "1d", 0.5, 0.5, 0.814]], "relaxed_in": "r²SCAN", "before_relaxation": {"source": "a calculated one from the Alexandria database", "space_group": "Pmm2", "cell": {"a": 4.309, "b": 4.37, "c": 7.296}, "sites": [["La", "1a", 0, 0, 0], ["La", "1c", 0.5, 0, 0.4906], ["Cu", "1b", 0, 0.5, 0.671], ["Ge", "1b", 0, 0.5, 0.3425], ["Ge", "1d", 0.5, 0.5, 0.1577], ["Ge", "1d", 0.5, 0.5, 0.8125]]}}, "values": {"formation_energy_eV_per_atom": -0.79, "energy_above_hull_meV_per_atom": 35, "cohesive_energy_eV_per_atom": 4.69, "band_gap_eV": 0.0, "states_at_fermi_level_per_eV_per_atom": 0.46, "unenhanced_sommerfeld_coefficient_mJ_per_K2_per_mol_of_atoms": 1.07, "density_g_per_cm3": 6.82, "volume_Å3_per_atom": 22.69, "magnetic_order": "ferromagnetic", "kind_of_order_is_decided_in_this_method": false, "net_moment_μB_per_formula_unit": 0.43, "dimensions_of_bonding": 3, "is_polar": true, "nearest_neighbours_Å": {"Cu–Ge": 2.37, "Ge–Ge": 2.49, "La–Ge": 3.2, "La–Cu": 3.24}, "neighbours": {"La1": "2 Cu at 3.24 Å and 10 Ge (4 at 3.28, 2 at 3.32 and 4 at 3.35 Å)", "La2": "8 Ge (2 at 3.20, 4 at 3.25 and 2 at 3.27 Å) and 4 Cu at 3.33 Å", "Cu": "3 Ge at 2.37 Å and 6 La (2 at 3.24 and 4 at 3.33 Å)", "Ge1": "1 Cu at 2.37 Å, 2 Ge at 2.52 Å and 6 La (4 at 3.25 and 2 at 3.32 Å)", "Ge2": "3 Ge (1 at 2.49 and 2 at 2.52 Å) and 6 La (2 at 3.27 and 4 at 3.28 Å)", "Ge3": "2 Cu at 2.37 Å, 1 Ge at 2.49 Å and 6 La (2 at 3.20 and 4 at 3.35 Å)"}, "lowest_mixture_of_other_formulas": [{"formula": "La3Cu2Ge4", "space_group": "C2/m", "share_of_atoms": 0.6, "formation_energy_eV_per_atom": -0.818, "structure_is_from": "Alexandria"}, {"formula": "La3Ge5", "space_group": "Fdd2", "share_of_atoms": 0.267, "formation_energy_eV_per_atom": -0.855, "structure_is_from": "the Materials Project"}, {"formula": "LaCuGe2", "space_group": "Cmcm", "share_of_atoms": 0.133, "formation_energy_eV_per_atom": -0.678, "structure_is_from": "the Materials Project"}], "energy_above_that_mixture_meV_per_atom": 19}, "notes_on_the_results": {"notes": ["The crystal lies 35 meV per atom above another structure of this formula, one from Alexandria in space group Fmmm. That structure has a formation energy of −0.825 eV per atom and 22.6 Å³ per atom, and is listed with 12 atoms in its primitive cell. On its own mesh of k-points, that structure's gap is zero in r²SCAN.", "The magnetic order is undecided, since a rougher run with opposed spins, which are slight within the atomic spheres, ended near or below parallel spins and wasn't followed up. DFT often gives a metal weak moments that the real one lacks, so this one's may not be real."]}, "run_times": {"relaxation_and_ground_state": ["The learned potential PET-MAD, first guess at the structure, which DFT may not use (6 atoms): 13 s on 4 vCPUs (AMD EPYC).", "r²SCAN single point, 12 runs: from 18 s (6 atoms, 252 k-points, light settings) to 3.5 min (12 atoms, 126 k-points, spin-polarised, light settings) on 4 vCPUs (Intel Xeon), summing to 13 min.", "r²SCAN single point (12 atoms, 120 k-points, spin-polarised, light settings): 35 s on 16 vCPUs (Intel Xeon).", "r²SCAN relaxation, 2 runs (6 atoms, 5 steps): 16 s (640 k-points) and 26 s (280 k-points, spin-polarised) on 16 vCPUs (Intel Xeon).", "r²SCAN single point with band energies (6 atoms, 640 k-points, bands at 290 k-points, spin-polarised): 43 s on 16 vCPUs (Intel Xeon).", "Together these used 87 vCPU-minutes."]}}